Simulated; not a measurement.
{"formula": "MgAl3", "space_group": "P6_3/mmc", "property": "Bader charges", "method": {"name": "r²SCAN, with Bader's analysis of the density", "program": "our DFT code", "known_error": "In our tests on over 100 crystals, our DFT code's and VASP's mean charges of an element differed by 0.01 e in the median, and by about 0.3 e at most, in perchlorates, where our DFT code's match a calculation with all the electrons."}, "notes": ["A Bader charge is not an oxidation state: in a salt it's usually smaller, and in an alloy it also counts how the atoms share the space.", "Our own script averages the atoms' charges, and gives any maximum of the density on a bond between two like atoms of a non-metal or metalloid to those atoms.", "Electrons between the atoms, as in an electride, count as an atom's unless the density has a maximum there."], "structure": {"cell": {"a": 5.817, "c": 4.723}, "sites": [["Mg", "2c", "1/3", "2/3", 0.25], ["Al", "6h", 0.8389, 0.6778, 0.25]], "relaxed_in": "r²SCAN", "starting_structure": "a calculated one from the Materials Project"}, "values": {"mean_charges_e": {"Mg": 1.56, "Al": -0.52}, "mean_basin_volumes_Å3": {"Mg": 6.0, "Al": 21.1}}, "ground_state": {"method": "r²SCAN", "program": "our DFT code", "energy_above_hull_meV_per_atom": 39, "magnetic_order": "none"}, "notes_on_the_results": {"notes": ["The remaining notes are on the crystal's structure and ground state.", "Another structure of this formula, one built by analogy with a form of MgGa₃, in space group Pm-3m, lies 21 meV per atom below the crystal."]}, "run_times": {"this_property": ["Our DFT code, r²SCAN single point with Bader charges (8 atoms, 891 k-points): 20 s on 4 vCPUs (Intel Xeon)."]}}